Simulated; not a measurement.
{"formula": "CaY2Te4", "space_group": "Imma", "property": "band gap under pressure", "method": {"name": "r²SCAN+rVV10, from cells of slightly less and more volume with the shape and atoms relaxed, at 0 K", "program": "dft", "known_error": "In our tests of r²SCAN on nine mostly stiff crystals without moments, the gap's dE/d ln V was on average 1.0 eV from the measured one and its dE/dP 7 meV per GPa, though a soft crystal's error per GPa can be many times that."}, "notes": ["The slopes leave out spin–orbit coupling, which can change them.", "The remaining notes are on the crystal's structure and ground state.", "Without spin–orbit coupling, a narrow gap in r²SCAN+rVV10 of a compound of Sb, Te, Hg or Tl can be too wide as well as too narrow.", "With spin–orbit coupling a gap in r²SCAN+rVV10 is usually too narrow, so it needn't be nearer the real one than the gap without."], "structure": {"cell": {"a": 8.799, "b": 8.852, "c": 12.258}, "sites": [["Ca", "4a", 0, 0, 0], ["Y", "4b", 0, 0, 0.5], ["Y", "4c", 0.25, 0.25, 0.25], ["Te", "8h", 0, 0.0053, 0.2528], ["Te", "8i", 0.2445, 0.25, 0.5039]], "relaxed_in": "r²SCAN+rVV10", "starting_structure": "a calculated one from the Alexandria database"}, "values": {"gap_slope_with_pressure_meV_per_GPa": -78.6, "gap_slope_with_log_volume_eV": 2.94, "least_direct_gap_slope_with_log_volume_eV": 2.94, "hydrostatic_bulk_modulus_GPa": 37.4}, "ground_state": {"method": "r²SCAN+rVV10", "program": "dft", "energy_above_hull_meV_per_atom": 14, "band_gap_eV": 0.85, "band_gap_with_spin_orbit_eV": 0.58, "magnetic_order": "none"}, "notes_on_the_results": {"notes": ["With 2% less and more volume (steps of 0.02 in ln V), and the shape and atoms relaxed, the pressure changes by +0.78 and −0.72 GPa, which is a bulk modulus of 37.4 GPa. Each 1% of volume changes a by 0.30%, b by 0.40% and c by 0.30%.", "The r²SCAN+rVV10 gap changes by −61 meV when squeezed and by +56 meV when stretched, so dE/d ln V is 2.94 eV and dE/dP is −78.6 meV per GPa.", "The gap stays direct, so the least direct gap has nearly the same slope."]}, "run_times": {"this_property": ["r²SCAN+rVV10 relaxation in a fixed cell, 6 runs (14 atoms, 72 k-points): from 11 s (1 step) to 24 s (4 steps) on 16 vCPUs (AMD EPYC), summing to 1.7 min.", "r²SCAN+rVV10 single point with band energies, 3 runs (14 atoms, 48 k-points, bands at 24 k-points): 10 to 11 s each on 16 vCPUs (AMD EPYC), summing to 32 s.", "Together these used 36 vCPU-minutes."]}}